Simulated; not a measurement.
{"step": "SiHCl3* → SiCl3* + H*", "covered_by": "Si*, 25 in the cell, or 15.8 a nm²", "face": "PtSi(011)", "about": "Part of a network of reactions for the thermal atomic layer deposition of PtSi on itself. The slab was cut from the crystal at rev-vdW-DF2's lattice (a = 5.657, b = 3.626, c = 5.967 Å), and is 8.2 Å thick, with its lowest 50% of atoms held and Si outermost. In rev-vdW-DF2 it had the lowest surface energy of 37 endings of 9 low-index faces that aren't polar, each in its smallest cell, at chemical potentials midway between those of the film's equilibria with its two neighbouring solids. In rev-vdW-DF2's tests of this slab with Cl, CO and an adatom, a finer k-mesh than the energies' moved an energy of adsorption by up to 0.02 eV (1.4%), and more held layers by 0.11 eV (9.7%), where the percentages are of those energies' mean size.", "method": "Plane-wave PAW DFT in our DFT code. rev-vdW-DF2 made the structures and vibrations, from starts that learned potentials proposed, and r²SCAN+rVV10, optB88-vdW and RPBE are single points on those structures. optB88-vdW is close kin to rev-vdW-DF2, so their agreement shows little. RPBE has no dispersion, so it binds large fragments too weakly, to the slab and to each other. A star marks what is adsorbed. Energies are electronic, with no zero-point energy unless they say so. PET-MAD ran with D3 dispersion. The slab is Pt48Si48, with its lowest 48 atoms held, in a cell of 1.58 nm² by 27.5 Å, with a dipole correction. Its k-mesh is 2×2 shifted for structures and 2×2 shifted for energies, which are extrapolated from a Gaussian smearing of 0.2 eV. Each energy had a search for lower electronic states. rev-vdW-DF2's also tested for a magnet, and the other methods have spin only where it found one. In a bond or a structure the slab's atoms are marked (s) and the layer's (l), and z is from the slab's highest atom under the layer alone. Atoms count as bonded within 1.22 times the sum of their covalent radii plus 0.1 Å, and hollows of different stacking aren't told apart. Wavenumbers are with the slab held still, so by the reduced mass the stretch of a bond to one of its atoms is too low, by up to about half where that atom is much the lighter. The layer is held still too, so the stretch of a heavy atom's bond to one of its light atoms can be several times too low. The layer serves as the surface. Its atoms stay near their places in the lowest arrangement found in which all touch the slab, and none of the slab's moves by over about 1.8 Å. Each energy is taken against that layer alone. Whatever the equation names is added to the whole layer. Whether such a layer would form, or last at a process's temperature, isn't tested here. Each reactant and product is at its lowest found, in a cell of its own with the whole layer. But SiHCl3* was sought by landing the free molecule, so a lower form may lie behind a barrier. A path may pass through such a form, and the values still count from the given one.", "the_layer_alone_in_rev-vdW-DF2": {"copies_by_their_bonds": {"Si to 1 Pt and 1 Si": 13, "Si to 1 Si": 7, "Si to 1 Pt and 2 Si": 2, "Si to 2 Pt and 1 Si": 2, "no bond to the slab": 1}, "contacts_of_bonding_length_between_copies": {"Si–Si": 39}, "it_rebuilds_the_face": "It moves atoms of the slab by up to about 0.8 Å."}, "search": "The learned potential PET-MAD began 18 scans and 40 guesses with the bonds half made, and refined the lowest. DFT tried 3 of its lowest paths, and a lower one may exist. Moves between sites are taken to be faster than the step.", "known_errors": ["Against 15 barriers of small molecules on Ru, Rh, Ir and NiAl, derived from measurements (three are those of functionals that match molecular beams, one of them RPBE), the mean absolute error was 0.41 eV (46% of the mean size) in rev-vdW-DF2, 0.50 (55%) in r²SCAN+rVV10, 0.35 (39%) in optB88-vdW and 0.16 (18%) in RPBE. On average rev-vdW-DF2 put the 7 from the gas 0.56 eV (77%) too low, the 5 splittings on the surface 0.29 eV (31%) too low and the 3 recombinations 0.28 eV (22%) too high. In rev-vdW-DF2, 29 differences between them of over 0.2 eV (0.87 on average) were 58% off, and 86% had the right sign. So rev-vdW-DF2 missed our pass mark (0.2 eV and 25%, with differences under 50% off and 85% right in sign). RPBE met it. Trends between faces are barely tested. No measured case had a halogen, a precursor or a large ligand, or was on Mo or a silicide.", "That check is of clean faces. Among spectators only two values were checked, water's binding among O on Ru and CO's barrier to burning among O on Rh (with 0.44 of a layer, against the measured 0.5), and the mean absolute error was 0.18 eV (20% of the mean size) in rev-vdW-DF2, 0.33 (37%) in r²SCAN+rVV10, 0.18 (21%) in optB88-vdW and 0.27 (30%) in RPBE. These are too few for a pass.", "A lower arrangement may exist. A fragment that is no step's reactant has seldom had such a start.", "Of 161 random states and tops on covered faces, a search twice as long from another seed found one lower by over 0.1 eV for 29 (18%), by 1.12 eV at most, and only a higher one for 25. It found one for 1 of the 2 that had none.", "In 14 random cases with no spin in the narrower cells, VASP's r²SCAN+rVV10 gave the saddles' heights over their two ends within 0.008 eV of this program's on average (1.0% of their mean size), and 0.04 eV at worst."], "outcome": "The top is a saddle that was converged on DFT's forces, with a negative curvature along its mode. DFT relaxations from its two sides gave the structures before and after it. Those could stop at 0.05 eV/Å, so either may be a shelf and no true minimum.", "top_above_the_reactants_eV": {"covered": {"rev-vdW-DF2": 0.66, "r²SCAN+rVV10": 0.66, "optB88-vdW": 0.72, "RPBE": 1.07, "range": "0.41 eV, 53% of their mean size (0.06 eV without RPBE)"}, "clean": {"rev-vdW-DF2": 0.31, "r²SCAN+rVV10": 0.29, "optB88-vdW": 0.38, "RPBE": 0.34}}, "top_above_the_free_molecule_eV": {"covered": {"rev-vdW-DF2": 0.23, "r²SCAN+rVV10": 0.22, "optB88-vdW": 0.19, "RPBE": 1.32, "range": "1.13 eV, 231% of their mean size (0.04 eV without RPBE)", "signs": "agree"}, "clean": {"rev-vdW-DF2": -0.07, "r²SCAN+rVV10": -0.12, "optB88-vdW": -0.11, "RPBE": 0.57}}, "rise_of_the_top_from_the_clean_face_eV": {"rev-vdW-DF2": 0.29, "r²SCAN+rVV10": 0.35, "optB88-vdW": 0.29, "RPBE": 0.75, "range": "0.46 eV, 110% of their mean size (0.06 eV without RPBE)", "signs": "agree"}, "rates": {"about": "By transition-state theory, at kT/h over the highest in free energy of the top and the two sides, with no tunnelling, diffusion or count of equivalent paths. Where two fragments meet, a constant is per site, and is to be multiplied by both coverages. The adsorbate's atoms vibrate harmonically on a rigid slab, with imaginary modes and those under 50 cm⁻¹ raised to that, which understates the entropy of what is loosely bound. They leave out the layer's own vibrations and the entropy of its arrangements. The products apart have no energy here, so no rise to them is counted.", "°C": [200, 300, 400], "forward": {"rev-vdW-DF2_zero_point_change_to_the_top_eV": -0.07, "rev-vdW-DF2_prefactor_over_the_top_at_300_°C_per_s": "3.0e+11", "log10_rate_constant_per_s": {"rev-vdW-DF2": [5.1, 6.3, 7.0], "r²SCAN+rVV10": [5.1, 6.3, 7.0], "optB88-vdW": [4.5, 5.7, 6.6], "RPBE": [0.8, 2.7, 4.0], "range": [4.3, 3.6, 3.0], "range_without_RPBE": [0.6, 0.6, 0.4]}}, "from_the_gas": {"about": "Of an ideal gas that is trapped at every collision, and then either leaves or takes this step, on 15 sites a nm².", "collisions_per_site_and_s_at_10_Pa": [6900.0, 6300.0, 5800.0], "log10_chance_per_collision": {"rev-vdW-DF2": [-6.7, -6.2, -5.8], "r²SCAN+rVV10": [-6.7, -6.2, -5.8], "optB88-vdW": [-6.3, -5.9, -5.5], "RPBE": [-18.3, -15.8, -14.0], "range": [12.0, 9.9, 8.5], "range_without_RPBE": [0.4, 0.3, 0.3]}}}, "in_rev-vdW-DF2": {"apart": {"SiHCl3*": "no bond to the slab", "H*": "H to 1 Si"}, "along_the_path": {"before": {"eV_against_the_top_on_the_structures_mesh": -0.54, "parting_Si2–H3_Å": 1.48, "bonded": "no bond to the slab"}, "top": {"eV_against_the_top_on_the_structures_mesh": 0.0, "parting_Si2–H3_Å": 1.64, "bonded": "Si to 1 Si"}, "after": {"eV_against_the_top_on_the_structures_mesh": -0.93, "parting_Si2–H3_Å": 3.74, "bonded": "Si to 1 Si; H to 1 Si"}}, "at_the_top": {"bonds_to_the_slab_Å": {"Si2–Si(l)": [2.44]}, "own_bonds_Å": {"Cl1–Si2": 2.17, "Si2–H3": 1.64, "Si2–Cl4": 2.12, "Si2–Cl5": 2.1}, "bader_charge_e": -0.47, "bader_charges_e": {"Cl1": -0.71, "Si2": 2.24, "H3": -0.54, "Cl4": -0.73, "Cl5": -0.73}, "work_function_eV": {"the_layer_alone": 4.58, "with_it": 5.14}, "wavenumbers_cm-1": "25 36 49 89 97 102 171 184 243 390 437 487 735 886 1095", "structure_Å": "Cl1 0.00 0.00 5.17; Si2 1.28 -1.16 3.86; H3 1.88 -1.94 2.55; Cl4 0.81 -3.03 4.73; Cl5 3.16 -0.51 4.54; Si(l) 0.48 0.29 2.06"}}, "notes": ["SiHCl3* is taken as it lands from the gas, with no full bond from its Si to the slab. A form with one may be much lower, and may be the one in which it lands on another face.", "The two faces' tops are bound in unlike ways, so their difference includes a change of path.", "In RPBE the reactant lies above the free molecule at this structure, so barriers and rates from that state mean little there."], "doubts": ["Some of these results are doubtful; see the notes after them."], "notes_on_the_results": {"doubts": ["H* moves distant atoms of the slab or the layer by up to 0.87 Å, so its energy may include a change of the face itself.", "In rev-vdW-DF2 1 of 5 starts of H* didn't stay as they were. The lowest of those moved an atom of the surface by 1.7 Å, 0.22 eV below the given state, which may be short-lived.", "On a rigid slab the saddle has no imaginary mode, so its lowest one is left out of the rates."]}, "run_times": ["a search for a fragment's layers with the learned potential PET-MAD (124 atoms): 2,722 s on 16 vCPUs (AMD EPYC).", "anneals by molecular dynamics, and relaxations with a learned potential, and not DFT (121 atoms): 119 s on one shared H100.", "relaxations with a learned potential, and not DFT (121 atoms): 1 s on one shared H100.", "rev-vdW-DF2 relaxation of a slab in our DFT code, 5 runs (121 atoms): 118 to 180 s each on 16 vCPUs (AMD EPYC).", "rev-vdW-DF2 single point on a slab in our DFT code, with a search for lower electronic states, 4 runs (121 to 126 atoms): 43 to 455 s each on 16 vCPUs (AMD EPYC, Intel Xeon).", "a search for a fragment's poses with the learned potential PET-MAD (126 atoms): 540 s on 16 vCPUs (Intel Xeon).", "a search for a step's saddles with the learned potential PET-MAD (126 atoms): 2,078 s on 16 vCPUs (AMD EPYC).", "rev-vdW-DF2 search for a saddle and its ends in our DFT code, with the learned potential PET-MAD choosing the steps (126 atoms): 3,092 s on 16 vCPUs (Intel Xeon).", "r²SCAN+rVV10 single point on a slab in our DFT code, with a search for lower electronic states, 2 runs (121 to 126 atoms): 266 to 398 s each on 16 vCPUs (Intel Xeon).", "optB88-vdW single point on a slab in our DFT code, with a search for lower electronic states, 2 runs (121 to 126 atoms): 41 to 102 s each on 16 vCPUs (AMD EPYC, Intel Xeon).", "RPBE single point on a slab in our DFT code, with a search for lower electronic states, 2 runs (121 to 126 atoms): 29 to 62 s each on 16 vCPUs (AMD EPYC, Intel Xeon).", "rev-vdW-DF2 force constants of an adsorbate by finite differences in our DFT code (126 atoms): 920 s on 16 vCPUs (Intel Xeon)."]}